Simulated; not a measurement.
{"formula": "Sr2MnN2", "space_group": "C2/m", "property": "band gap and magnetic moments under pressure", "method": {"name": "r²SCAN, from cells of slightly less and more volume with the shape and atoms relaxed, at 0 K", "program": "dft", "known_error": "In our tests of r²SCAN on nine mostly stiff crystals without moments, the gap's dE/d ln V was on average 1.0 eV from the measured one and its dE/dP 7 meV per GPa, though a soft crystal's error per GPa can be many times that, and those tests say nothing of a magnet's slopes."}, "notes": ["The remaining notes are on the crystal's structure and ground state.", "r²SCAN can choose the wrong magnetic order, or give one to a crystal that really has none."], "caution": "Some of these results are doubtful; see the notes after them.", "structure": {"cell": {"a": 11.427, "b": 5.367, "c": 6.86, "beta": 120.07}, "sites": [["Sr", "4i", 0.0316, 0, 0.2722], ["Sr", "4i", 0.3195, 0, 0.8806], ["Mn", "4i", 0.3738, 0, 0.3729], ["N", "4i", 0.2, 0, 0.1443], ["N", "4i", 0.488, 0, 0.6957]], "relaxed_in": "r²SCAN", "starting_structure": "a calculated one from the Alexandria database"}, "values": {"gap_slope_with_pressure_meV_per_GPa": null, "gap_slope_with_log_volume_eV": null, "least_direct_gap_slope_with_log_volume_eV": null, "log_moment_slope_with_log_volume": 1.01, "hydrostatic_bulk_modulus_GPa": 65.2}, "ground_state": {"method": "r²SCAN", "program": "dft", "energy_above_hull_meV_per_atom": 34, "band_gap_eV": 0.67, "magnetic_order": "antiferromagnetic"}, "notes_on_the_results": {"notes": ["With 2% less and more volume (steps of 0.02 in ln V), and the shape and atoms relaxed, in the same magnetic order, the pressure changes by +1.37 and −1.23 GPa, which is a bulk modulus of 65.2 GPa. Each 1% of volume changes a by 0.35%, b by 0.23% and c by 0.48%, and the angles too.", "The r²SCAN gap changes by +6 meV when squeezed and by −14 meV when stretched. Those make no single slope. The squeezed side alone gives a dE/d ln V of −0.28 eV and the stretched side −0.72, and neither counts as a result.", "The least direct gap changes by +21 meV when squeezed and by −67 meV when stretched. Those make no single slope. The squeezed side alone gives a dE/d ln V of −1.04 eV and the stretched side −3.34, and neither counts as a result.", "The integral of the spin density's size, which is 0.59 μB per atom, changes by −2.00% when squeezed and by +2.03% when stretched, so d ln m/d ln V is 1.01.", "The remaining notes are on the crystal's structure and ground state.", "Without a U, the gap in r²SCAN of a compound with moments on an open d shell can be several times too narrow."]}, "run_times": {"this_property": ["r²SCAN relaxation in a fixed cell, 7 runs (20 atoms, 120 k-points, spin-polarised): from 24 s (2 steps) to 34 s (5 steps) on 16 vCPUs (AMD EPYC), summing to 3.5 min.", "r²SCAN single point with band energies, 3 runs (20 atoms, 120 k-points, spin-polarised): from 21 s (bands at 39 k-points) to 31 s (bands at 52 k-points) on 16 vCPUs, summing to 79 s.", "Together these used 76 vCPU-minutes."]}}